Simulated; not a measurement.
{"material": "amorphous Si₄₉C₄₀H₁₁ at 2.428 g/cm³", "nominal_atomic_percent": {"C": 40.0, "H": 11.0, "Si": 49.0}, "how_its_cells_were_made": "Learned potentials (NEPs) cooled 6 melts of about 109 atoms (starting temperature 3400 to 3800 K) at 32 to 130 K/ps, at the stated density. Of several coolings of each, the amorphous one of lowest energy was annealed by the learned potential PET-MAD. The amorphous ones were 6 from the NEP fitted to PBEsol. VASP, in r²SCAN+rVV10 without spin, then relaxed each glass's atoms at 0 K. Springs hindered gas molecules from forming while it was hot. The density is an input. So fast a quench leaves far more dangling bonds than a real film has, and the composition may really crystallise or unmix.", "cell": "Number 4 of 6. One cell's values scatter about the glass's.", "atoms_in_the_cell": {"C": 44, "H": 12, "Si": 53}, "structure": {"method": "A learned potential's quench, last relaxed in r²SCAN+rVV10 by our DFT code.", "cubic_cell_side_angstrom": 11.154, "positions_angstrom": {"C": [[10.64, 8.9, 1.88], [2.33, 10.81, 9.7], [8.83, 6.19, 1.75], [4.17, 6.22, 7.57], [0.7, 8.97, 7.64], [10.63, 6.13, 8.12], [10.06, 1.61, 4.41], [0.13, 7.72, 10.33], [8.55, 6.24, 9.9], [7.65, 5.71, 7.05], [2.95, 6.14, 4.54], [7.79, 11.05, 5.69], [1.73, 1.9, 6.1], [8.98, 2.4, 9.6], [6.4, 6.49, 0.51], [0.86, 2.34, 9.08], [7.31, 10.99, 8.81], [7.24, 0.69, 0.29], [6.99, 2.05, 3.15], [3.92, 2.37, 8.45], [3.55, 7.48, 10.43], [5.7, 4.85, 2.96], [10.2, 3.43, 6.72], [6.01, 4.46, 9.25], [7.59, 3.87, 0.63], [1.95, 4.55, 7.16], [5.98, 7.86, 9.03], [2.75, 4.54, 10.11], [8.01, 10.24, 2.8], [8.83, 8.73, 7.87], [9.99, 3.21, 2.03], [8.32, 9.0, 11.0], [10.82, 4.54, 11.0], [1.41, 3.35, 3.79], [10.4, 10.79, 10.12], [7.94, 4.06, 4.74], [4.84, 2.86, 0.54], [10.54, 0.45, 7.28], [3.16, 5.28, 1.93], [0.33, 6.16, 2.68], [10.02, 9.64, 5.11], [1.49, 2.03, 0.66], [7.05, 2.54, 7.27], [4.52, 3.43, 5.47]], "H": [[4.79, 7.52, 2.87], [9.22, 6.54, 4.92], [6.87, 6.64, 4.42], [5.58, 9.08, 0.38], [10.47, 1.05, 3.54], [0.06, 5.65, 5.54], [5.61, 10.96, 4.05], [7.47, 8.27, 5.47], [3.41, 8.89, 4.46], [3.94, 2.89, 2.96], [5.41, 0.76, 6.8], [3.4, 1.21, 4.04]], "Si": [[0.62, 9.22, 5.72], [6.11, 0.77, 9.93], [10.39, 6.0, 9.99], [8.87, 6.76, 8.08], [1.19, 3.47, 10.53], [2.58, 5.66, 8.55], [9.51, 9.35, 3.33], [9.65, 0.26, 5.64], [3.75, 0.82, 9.75], [0.19, 2.67, 5.26], [0.74, 7.39, 8.55], [2.83, 5.87, 0.22], [9.89, 7.23, 2.84], [7.09, 2.83, 9.11], [7.09, 5.17, 10.51], [10.38, 9.98, 8.29], [4.41, 3.58, 9.94], [2.34, 9.88, 8.16], [7.1, 5.36, 1.82], [5.33, 7.73, 10.85], [7.48, 9.11, 9.12], [0.63, 2.64, 2.18], [7.04, 0.2, 3.89], [1.8, 5.18, 3.3], [5.13, 2.52, 7.02], [2.23, 7.97, 4.4], [2.92, 2.44, 4.73], [10.4, 5.09, 1.6], [7.06, 0.67, 7.14], [7.9, 5.89, 5.18], [3.45, 1.4, 0.81], [4.39, 3.9, 1.96], [1.32, 0.16, 6.54], [4.08, 7.93, 8.56], [8.12, 7.21, 0.27], [7.65, 10.25, 1.08], [8.68, 0.59, 10.03], [6.17, 3.54, 4.19], [2.15, 2.76, 7.75], [0.12, 4.97, 6.88], [0.95, 0.74, 10.2], [8.42, 9.25, 6.07], [3.42, 5.2, 6.12], [1.82, 7.82, 0.06], [10.27, 9.17, 0.01], [5.99, 6.0, 8.1], [9.34, 3.34, 0.14], [1.1, 7.94, 2.24], [4.31, 6.14, 3.16], [8.28, 3.8, 6.55], [8.78, 2.78, 3.53], [6.64, 2.29, 1.19], [10.4, 2.19, 8.18]]}}, "density": {"method": "It's an input.", "g_per_cm3": 2.43}, "pressure": {"method": "The static pressure at that density, in r²SCAN+rVV10 by our DFT code.", "known_error": "It was within 1.5 GPa of VASP's in 19 films. It depends on the quench, and isn't a prediction of a deposited film's stress.", "gpa": -6.7}, "thermal_conductivity": {"method": "Calculated by the harmonic theory of Allen and Feldman, in r²SCAN+rVV10 without spin, by our plane-wave PAW DFT code. That relaxed the cell's atoms again at its volume, to 0.003 eV/Å, and found its force constants by perturbation theory, at 500 eV and the k-point (¼, ¼, ¼). They were interpolated to 4×4×4 wavevectors, with the long-ranged forces of the Born charges. A mode's diffusivity sums its couplings to the others by the heat flux, and we gave that sum's delta function a Gaussian's standard deviation of 1.6 meV, which is four spacings of the lower half of the modes. The modes have Bose–Einstein statistics, and the structure is frozen at every temperature. Anharmonicity, the long free paths of sound waves, any electrons' heat and a film's interfaces are left out.", "known_error": "It failed its check, and can read far too low. For 17 films of silicon nitride, silicon and carbon at room temperature, it gave a median 0.7 of the measured value, and 0.4 to 1.0 for eight in ten. It told them apart no better than one constant does. Hydrogenated silicon came out at a third of the measured value, and a bulk diamond-like carbon at under a tenth. Three carbon films read 0.8 to 1.5 at room temperature, and 0.4 to 0.9 at 100 K.", "cautions": ["Some of these results are doubtful; see the notes after them."], "at_300_k_w_per_m_k": 1.05, "along_x_y_and_z_at_300_k_w_per_m_k": [1.12, 0.954, 1.09], "by_temperature_w_per_m_k": {"100 K": 0.433, "150 K": 0.676, "200 K": 0.848, "250 K": 0.968, "300 K": 1.05, "400 K": 1.16, "500 K": 1.22, "600 K": 1.26}, "notes_on_the_results": {"cautions": ["In this cell, halving or doubling the Gaussian changes the value at 100 K by 21%."]}}, "dielectric_response": {"method": "Perturbation theory in r²SCAN+rVV10 by our DFT code, on a shifted 2×2×2 mesh, with the ions' part from the harmonic modes at Γ. One soft mode can dominate that part in a cell.", "known_error": "These weren't checked against measurements, and defect levels in a quenched cell's gap can inflate them. In 16 cells the electronic constant was a median 7% above that of a method in VASP, and the static one 11%.", "electronic_dielectric_constant": 7.47, "static_dielectric_constant": 11.3, "mean_born_charges_e": {"C": -2.69, "H": -0.59, "Si": 2.37}}, "run_times": ["r²SCAN+rVV10 relaxation, perturbation theory with a field and Allen–Feldman sums in our DFT code (109 atoms): 583 s on 16 vCPUs (AMD EPYC)."]}